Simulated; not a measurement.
{"material": "amorphous Si₀.₈La₀.₂O₁.₉ on monolayer MoTe₂", "family": "amorphous insulators on monolayer channels", "design": {"channel": "MoTe2", "host": "Si", "guest": "La", "share": 0.2, "nitrogen": 0}, "what": "one periodic stack of amorphous Si₀.₈La₀.₂O₁.₉ and monolayer MoTe₂, with two interfaces", "formula": "La10Mo12H8O99Si40Te24", "method": "A stack is periodic, with one perfect trigonal prismatic sheet of 12 formula units between the two faces of a film of the insulator. The film was melted and quenched alone by the learned potential PET-MAD, with every mass set to 25 u, and four hydrogens on each face, which extra anions balance (two H₂O in an oxide). Restraints kept it within 21 Å, the anions apart, and each hydrogen on an anion near its face. That potential, with D3's dispersion, laid the sheet on the film and set the stack's height. Then r²SCAN+rVV10 relaxed its atoms for up to about eight steps at Γ, and r²SCAN at one other k-point lined up the sheet and the film's middle by the potentials at their atoms. The insulator's edges are medians over 6 cells of the glass alone, which PET-MAD quenched and r²SCAN relaxed. They are from PBE0 with 1/ε∞ of exact exchange, in one snapshot of PET-MAD's zero-point and 300 K vibrations. The sheet is cut from the 2H crystal, as r²SCAN+rVV10 relaxes that. Its edges are the free sheet's in HSE06, each moved as spin–orbit coupling moves r²SCAN's. The code is our DFT code, but for the crystal, the spin–orbit shifts and the glass's ε∞, which are VASP's.", "check_against_measurements": {"summary": "This method failed its check, against 20 barriers for holes by photoemission on MoS₂ and WS₂ of one or more layers. A change of insulator was 1.31 eV off (root mean square), where 0.5 was allowed and predicting no change gives 1.28. The values were 1.0 eV off, and the worst, one each of TiO₂ and ZnO, 2.5 eV. Three changes of channel on silica were 0.95 eV off, against 0.57. Six conduction edges by internal photoemission were from 0.4 eV too low to 1.4 eV too high. These figures are from before hydrogen was tethered to the anions in the melt. The channel's gap, which the barrier for electrons subtracts, is unchecked, as are the density, the permittivity and the bonds.", "properties": {}}, "caveats": ["The barriers rest on the dipoles of the film's faces, which the potential and the assumed amount of hydrogen set, and the standard errors leave that out. The potential feels no long-range field, and nothing keeps a film unpolarised. So a stack's barriers are for the film's middle, between faces whose own can differ by 2 eV. An insulator that is grown on a sheet may meet it quite differently, and its screening of the sheet's gap isn't included.", "A stack has a gap if r²SCAN gives it over 0.3 eV at its one k-point. The others are averaged in, and the mean is unsound if they are the majority.", "By our own rule, a cell is partly crystallised if its cations' strongest Bragg peak is over half a perfect crystal's. Glassy ones have 0.15 to 0.4 of it, and some lie between.", "The hybrid's gaps of these glasses can miss those of real films by about 2 eV either way. Silica's is 9.9 eV against a measured 8.9 (Afanas'ev and Stesmans, 2000).", "The quick quench leaves defects in some films, such as molecules of water, or silicon with under four anions."], "against_photoemission": "This very pair wasn't compared. In the check's SiO₂ on multilayer MoTe₂, the insulator's conduction edge over the channel's valence edge is 0.28 eV below one group's measured value. This design may miss by another amount.", "this_stack": {"electron_barrier_ev": 2.684, "hole_barrier_ev": 4.114, "r2scan_gap_at_one_k_point_ev": 1.507}, "mean_of_all_stacks": {"electron_barrier_ev": 2.299, "hole_barrier_ev": 4.497, "percent_with_a_gap": 100.0}, "partly_crystallised": false, "strongest_bragg_peak_of_the_cations": 0.139, "closest_pair_across_without_hydrogen": {"atoms": "Te–O", "angstrom": 3.19}, "hydrogens_on_no_anion": 0, "oxygens_with_two_or_more_hydrogens": 1, "silicons_with_under_four_anions": 0, "quench_ps": 13.8, "structure_from_learned_potential": {"lattice_angstrom": [[12.271, 0.0, 0.0], [-6.135, 10.627, 0.0], [0.0, 0.0, 28.833]], "sites_fractional": [["Mo", 0.1662, 0.6754, 0.0664], ["Te", 0.8331, 0.3429, 0.0035], ["Te", 0.8329, 0.3418, 0.1283], ["Mo", 0.335, 0.009, 0.0662], ["Te", 0.9987, 0.6737, 0.0046], ["Te", 0.9991, 0.6741, 0.1286], ["Mo", 0.1669, 0.1802, 0.0654], ["Te", 0.8322, 0.841, 0.0039], ["Te", 0.8323, 0.842, 0.1285], ["Mo", 0.3325, 0.5092, 0.0653], ["Te", 0.9986, 0.1766, 0.0034], ["Te", 0.0006, 0.1769, 0.1282], ["Mo", 0.4988, 0.8421, 0.0658], ["Te", 0.1656, 0.5099, 0.0032], ["Te", 0.1672, 0.5085, 0.1286], ["Mo", 0.4995, 0.3428, 0.0653], ["Te", 0.1639, 0.0081, 0.0061], ["Te", 0.1679, 0.0127, 0.1268], ["Mo", 0.6656, 0.675, 0.0659], ["Te", 0.3336, 0.3436, 0.0023], ["Te", 0.3338, 0.3435, 0.1274], ["Mo", 0.8335, 0.0092, 0.0659], ["Te", 0.4994, 0.6758, 0.0033], ["Te", 0.4984, 0.6748, 0.1279], ["Mo", 0.6667, 0.1755, 0.0659], ["Te", 0.3315, 0.8408, 0.0037], ["Te", 0.333, 0.8423, 0.1285], ["Mo", 0.8322, 0.5084, 0.0663], ["Te", 0.5008, 0.1759, 0.0038], ["Te", 0.5, 0.1767, 0.1281], ["Mo", 0.9973, 0.8395, 0.0667], ["Te", 0.6668, 0.5091, 0.0033], ["Te", 0.665, 0.5085, 0.1282], ["Mo", 0.0, 0.3432, 0.0659], ["Te", 0.6659, 0.0082, 0.0035], ["Te", 0.6664, 0.0087, 0.128], ["O", 0.0749, 0.3154, 0.6479], ["Si", 0.3893, 0.0811, 0.5095], ["Si", 0.5777, 0.2699, 0.8416], ["O", 0.7385, 0.5435, 0.7726], ["O", 0.1612, 0.6583, 0.5821], ["Si", 0.6915, 0.52, 0.7198], ["O", 0.1848, 0.7483, 0.2414], ["O", 0.4113, 0.5829, 0.852], ["Si", 0.7323, 0.2104, 0.5937], ["O", 0.6835, 0.7392, 0.6088], ["O", 0.7615, 0.6873, 0.5293], ["Si", 0.6035, 0.882, 0.3323], ["O", 0.3359, 0.3819, 0.666], ["O", 0.4043, 0.8323, 0.6043], ["O", 0.4042, 0.9977, 0.5497], ["O", 0.7343, 0.2842, 0.3711], ["O", 0.1702, 0.437, 0.3507], ["O", 0.5104, 0.276, 0.7941], ["O", 0.5571, 0.3921, 0.7136], ["O", 0.3686, 0.1977, 0.6347], ["O", 0.0176, 0.762, 0.6996], ["O", 0.0446, 0.6095, 0.8985], ["La", 0.5025, 0.5986, 0.6495], ["O", 0.7157, 0.3946, 0.8431], ["O", 0.6407, 0.824, 0.5321], ["Si", 0.0114, 0.6011, 0.5756], ["Si", 0.2697, 0.248, 0.6378], ["O", 0.6826, 0.635, 0.6961], ["O", 0.4613, 0.8471, 0.3458], ["O", 0.7099, 0.2899, 0.6339], ["La", 0.6225, 0.1418, 0.4288], ["Si", 0.2464, 0.8988, 0.8074], ["Si", 0.8809, 0.6523, 0.3198], ["Si", 0.8453, 0.3919, 0.5097], ["Si", 0.2342, 0.6666, 0.2702], ["Si", 0.7251, 0.9431, 0.4979], ["O", 0.832, 0.5229, 0.3489], ["Si", 0.3221, 0.7594, 0.3681], ["O", 0.5196, 0.5729, 0.551], ["Si", 0.0207, 0.7086, 0.8683], ["O", 0.9479, 0.4034, 0.3176], ["O", 0.584, 0.503, 0.4473], ["Si", 0.0917, 0.7977, 0.2593], ["O", 0.9638, 0.6688, 0.275], ["O", 0.1507, 0.1463, 0.665], ["La", 0.8651, 0.7516, 0.6478], ["O", 0.1748, 0.379, 0.7297], ["Si", 0.4687, 0.9821, 0.5962], ["O", 0.9567, 0.9066, 0.5515], ["Si", 0.3618, 0.0862, 0.6675], ["O", 0.96, 0.7569, 0.4789], ["O", 0.9644, 0.7586, 0.3592], ["O", 0.6759, 0.9154, 0.3839], ["O", 0.3308, 0.1566, 0.5368], ["O", 0.8768, 0.6428, 0.8494], ["O", 0.6024, 0.7525, 0.3153], ["O", 0.451, 0.0432, 0.6431], ["O", 0.9189, 0.9427, 0.6676], ["O", 0.7879, 0.5016, 0.6849], ["O", 0.2785, 0.8315, 0.4028], ["La", 0.2739, 0.4982, 0.5342], ["O", 0.3394, 0.3085, 0.7513], ["Si", 0.0093, 0.2586, 0.5988], ["O", 0.5418, 0.688, 0.4272], ["Si", 0.9813, 0.3545, 0.4306], ["Si", 0.0371, 0.2996, 0.7035], ["O", 0.3341, 0.6002, 0.6047], ["O", 0.65, 0.0033, 0.4758], ["O", 0.6938, 0.9994, 0.3021], ["O", 0.1316, 0.7734, 0.8306], ["Si", 0.2508, 0.2271, 0.5324], ["O", 0.9705, 0.5152, 0.529], ["Si", 0.3151, 0.4077, 0.7224], ["O", 0.1351, 0.4335, 0.4419], ["O", 0.2365, 0.6814, 0.6713], ["O", 0.423, 0.987, 0.8999], ["O", 0.7543, 0.654, 0.3041], ["O", 0.04, 0.2653, 0.2881], ["Si", 0.5026, 0.5406, 0.4139], ["O", 0.2936, 0.9884, 0.47], ["O", 0.7697, 0.8735, 0.4584], ["O", 0.3083, 0.6425, 0.3985], ["O", 0.2268, 0.6305, 0.7791], ["O", 0.4895, 0.2578, 0.8848], ["O", 0.2636, 0.3485, 0.2327], ["Si", 0.9806, 0.049, 0.5437], ["O", 0.8923, 0.3163, 0.4766], ["La", 0.068, 0.5815, 0.731], ["O", 0.9223, 0.5151, 0.6176], ["O", 0.3499, 0.4604, 0.4138], ["O", 0.9832, 0.1513, 0.7176], ["Si", 0.8619, 0.4067, 0.3591], ["La", 0.5671, 0.4044, 0.5245], ["O", 0.059, 0.8622, 0.2165], ["O", 0.0031, 0.1229, 0.5914], ["Si", 0.0722, 0.9121, 0.3489], ["Si", 0.4532, 0.2777, 0.7453], ["Si", 0.8174, 0.5191, 0.8139], ["O", 0.1102, 0.13, 0.514], ["O", 0.5857, 0.1395, 0.8376], ["Si", 0.7701, 0.442, 0.6325], ["O", 0.5205, 0.1936, 0.4895], ["Si", 0.2808, 0.6951, 0.6198], ["O", 0.0454, 0.8274, 0.9028], ["La", 0.3126, 0.0851, 0.9023], ["O", 0.1505, 0.5149, 0.2664], ["O", 0.2281, 0.7023, 0.324], ["O", 0.2581, 0.0219, 0.8312], ["O", 0.0849, 0.3573, 0.5578], ["La", 0.9015, 0.1037, 0.3355], ["Si", 0.9183, 0.7698, 0.5296], ["O", 0.7462, 0.2915, 0.5464], ["O", 0.3711, 0.7008, 0.2501], ["Si", 0.0778, 0.4031, 0.3049], ["O", 0.7618, 0.4413, 0.4826], ["La", 0.4105, 0.6918, 0.7932], ["O", 0.744, 0.744, 0.3836], ["O", 0.8628, 0.2172, 0.6017], ["O", 0.4085, 0.1459, 0.7186], ["O", 0.2554, 0.2851, 0.5849], ["O", 0.86, 0.0438, 0.5196], ["O", 0.4183, 0.5545, 0.7264], ["La", 0.8215, 0.6102, 0.4323], ["Si", 0.6496, 0.7075, 0.5547], ["O", 0.2162, 0.8818, 0.7528], ["O", 0.0805, 0.9926, 0.7336], ["O", 0.2218, 0.9658, 0.67], ["O", 0.5469, 0.5402, 0.3595], ["O", 0.9536, 0.4611, 0.4054], ["Si", 0.0264, 0.0563, 0.6966], ["O", 0.3845, 0.9059, 0.8131], ["Si", 0.4924, 0.9934, 0.852], ["Si", 0.6569, 0.6693, 0.3369], ["O", 0.5698, 0.9153, 0.8506], ["O", 0.973, 0.7123, 0.5693], ["Si", 0.6791, 0.808, 0.4156], ["O", 0.141, 0.8967, 0.3019], ["O", 0.6213, 0.065, 0.5886], ["O", 0.6902, 0.4799, 0.5985], ["O", 0.9385, 0.2333, 0.3993], ["O", 0.9329, 0.5126, 0.7939], ["O", 0.9597, 0.366, 0.7147], ["Si", 0.2398, 0.4913, 0.3994], ["O", 0.1745, 0.9675, 0.3902], ["Si", 0.1294, 0.8983, 0.7147], ["O", 0.9997, 0.9871, 0.3404], ["O", 0.4341, 0.0723, 0.3953], ["O", 0.3318, 0.3549, 0.5041], ["Si", 0.2981, 0.9714, 0.4135], ["H", 0.428, 0.7869, 0.2417], ["H", 0.0698, 0.9434, 0.2239], ["H", 0.1852, 0.3091, 0.2501], ["H", 0.2927, 0.4371, 0.2353], ["H", 0.0577, 0.5532, 0.879], ["H", 0.9709, 0.8189, 0.9174], ["H", 0.4038, 0.5165, 0.8714], ["H", 0.6349, 0.9357, 0.873]]}, "structure_after_r2scan": {"lattice_angstrom": [[12.271, 0.0, 0.0], [-6.135, 10.627, 0.0], [0.0, 0.0, 28.833]], "sites_fractional": [["Mo", 0.1878, 0.6675, 0.0622], ["Te", 0.855, 0.3307, 0.9981], ["Te", 0.8542, 0.329, 0.1246], ["Mo", 0.363, 0.9966, 0.0614], ["Te", 0.0207, 0.6627, 0.9995], ["Te", 0.0198, 0.6613, 0.1255], ["Mo", 0.1878, 0.1705, 0.0615], ["Te", 0.8537, 0.8282, 0.9991], ["Te", 0.8521, 0.8289, 0.1249], ["Mo", 0.358, 0.4966, 0.0608], ["Te", 0.0209, 0.1635, 0.998], ["Te", 0.0206, 0.1631, 0.1249], ["Mo", 0.5169, 0.8249, 0.0612], ["Te", 0.1868, 0.4976, 0.0003], ["Te", 0.188, 0.4958, 0.1227], ["Mo", 0.5173, 0.3248, 0.0604], ["Te", 0.1873, 0.995, 0.0037], ["Te", 0.1908, 0.9994, 0.121], ["Mo", 0.6861, 0.6657, 0.0613], ["Te", 0.3542, 0.3298, 0.9976], ["Te", 0.3568, 0.3312, 0.1238], ["Mo", 0.8589, 0.9965, 0.0612], ["Te", 0.5208, 0.663, 0.9978], ["Te", 0.5199, 0.662, 0.1243], ["Mo", 0.6881, 0.1674, 0.061], ["Te", 0.3539, 0.828, 0.9981], ["Te", 0.3562, 0.83, 0.1249], ["Mo", 0.8578, 0.4957, 0.0617], ["Te", 0.522, 0.1624, 0.9973], ["Te", 0.5229, 0.1644, 0.1243], ["Mo", 0.0145, 0.8231, 0.0627], ["Te", 0.6884, 0.4963, 0.9998], ["Te", 0.6861, 0.495, 0.1222], ["Mo", 0.017, 0.3256, 0.0614], ["Te", 0.6875, 0.9959, 0.0002], ["Te", 0.6879, 0.9965, 0.122], ["O", 0.0807, 0.3268, 0.6506], ["Si", 0.3773, 0.0799, 0.5134], ["Si", 0.5528, 0.2558, 0.8437], ["O", 0.7012, 0.5306, 0.7754], ["O", 0.1515, 0.6812, 0.5973], ["Si", 0.6592, 0.5084, 0.7219], ["O", 0.1967, 0.7577, 0.2413], ["O", 0.3758, 0.5622, 0.8619], ["Si", 0.734, 0.2173, 0.5962], ["O", 0.632, 0.725, 0.6133], ["O", 0.7558, 0.7056, 0.5419], ["Si", 0.6261, 0.9005, 0.3344], ["O", 0.3246, 0.386, 0.6719], ["O", 0.4082, 0.8389, 0.606], ["O", 0.4088, 0.9959, 0.5479], ["O", 0.7508, 0.2963, 0.3768], ["O", 0.1882, 0.4531, 0.3529], ["O", 0.498, 0.2534, 0.7926], ["O", 0.5337, 0.3741, 0.714], ["O", 0.3642, 0.2065, 0.6377], ["O", 0.0006, 0.7536, 0.6905], ["O", 0.0391, 0.6139, 0.8895], ["La", 0.4582, 0.6209, 0.6638], ["O", 0.6912, 0.3811, 0.8453], ["O", 0.6375, 0.8421, 0.5356], ["Si", 0.0042, 0.6164, 0.5842], ["Si", 0.2647, 0.2563, 0.6405], ["O", 0.6463, 0.6223, 0.6994], ["O", 0.4833, 0.8657, 0.3462], ["O", 0.7006, 0.2937, 0.6344], ["La", 0.6307, 0.174, 0.4387], ["Si", 0.2176, 0.8937, 0.8006], ["Si", 0.8947, 0.6609, 0.3202], ["Si", 0.858, 0.4054, 0.5138], ["Si", 0.2497, 0.6792, 0.27], ["Si", 0.724, 0.9575, 0.5003], ["O", 0.8437, 0.5298, 0.3486], ["Si", 0.3436, 0.7779, 0.3674], ["O", 0.5123, 0.584, 0.5391], ["Si", 0.9978, 0.7056, 0.8633], ["O", 0.9624, 0.4122, 0.3204], ["O", 0.6019, 0.5156, 0.4468], ["Si", 0.1007, 0.8047, 0.2581], ["O", 0.9747, 0.6755, 0.2749], ["O", 0.143, 0.1473, 0.6644], ["La", 0.8237, 0.7343, 0.6479], ["O", 0.1531, 0.3541, 0.7364], ["Si", 0.4711, 0.9876, 0.596], ["O", 0.9595, 0.9256, 0.55], ["Si", 0.3494, 0.0839, 0.6654], ["O", 0.9434, 0.755, 0.4844], ["O", 0.9804, 0.7658, 0.3597], ["O", 0.6967, 0.9289, 0.386], ["O", 0.2876, 0.1154, 0.5439], ["O", 0.8493, 0.6304, 0.8495], ["O", 0.6244, 0.7712, 0.3169], ["O", 0.4454, 0.0502, 0.6407], ["O", 0.9065, 0.9373, 0.6595], ["O", 0.7646, 0.5008, 0.6878], ["O", 0.2993, 0.8503, 0.4016], ["La", 0.2744, 0.4865, 0.529], ["O", 0.3208, 0.2891, 0.7552], ["Si", 0.0108, 0.2725, 0.6016], ["O", 0.5583, 0.7021, 0.4293], ["Si", 0.9998, 0.3751, 0.4334], ["Si", 0.0253, 0.2927, 0.7044], ["O", 0.3243, 0.606, 0.5936], ["O", 0.6526, 0.0188, 0.4755], ["O", 0.7185, 0.0196, 0.3053], ["O", 0.093, 0.7711, 0.8206], ["Si", 0.2478, 0.22, 0.5363], ["O", 0.9712, 0.5324, 0.537], ["Si", 0.2968, 0.3931, 0.7299], ["O", 0.1548, 0.4578, 0.4441], ["O", 0.2874, 0.6745, 0.6732], ["O", 0.358, 0.9772, 0.8984], ["O", 0.7689, 0.6659, 0.3064], ["O", 0.0575, 0.2787, 0.2912], ["Si", 0.5192, 0.5561, 0.4153], ["O", 0.2969, 0.9933, 0.4699], ["O", 0.776, 0.8875, 0.4638], ["O", 0.3304, 0.6615, 0.3984], ["O", 0.1889, 0.6105, 0.7841], ["O", 0.4555, 0.2519, 0.8817], ["O", 0.2183, 0.3019, 0.2205], ["Si", 0.9783, 0.0659, 0.5447], ["O", 0.918, 0.3418, 0.4808], ["La", 0.0429, 0.5731, 0.7329], ["O", 0.9135, 0.5229, 0.6246], ["O", 0.3656, 0.4763, 0.4179], ["O", 0.9609, 0.1393, 0.7116], ["Si", 0.876, 0.4168, 0.3612], ["La", 0.5739, 0.4247, 0.5252], ["O", 0.0575, 0.8608, 0.2159], ["O", 0.0021, 0.1361, 0.5934], ["Si", 0.0852, 0.92, 0.3481], ["Si", 0.4339, 0.2585, 0.7462], ["Si", 0.7854, 0.5062, 0.8146], ["O", 0.1065, 0.1529, 0.5148], ["O", 0.5558, 0.1224, 0.8459], ["Si", 0.7593, 0.445, 0.6356], ["O", 0.5042, 0.2077, 0.4985], ["Si", 0.2848, 0.7007, 0.6191], ["O", 0.026, 0.8264, 0.8972], ["La", 0.2625, 0.0908, 0.892], ["O", 0.1646, 0.527, 0.2685], ["O", 0.2495, 0.7188, 0.3237], ["O", 0.2287, 0.0206, 0.8202], ["O", 0.0812, 0.3696, 0.5603], ["La", 0.9209, 0.1184, 0.3391], ["Si", 0.91, 0.7817, 0.5347], ["O", 0.7565, 0.2957, 0.5474], ["O", 0.386, 0.7138, 0.2494], ["Si", 0.0947, 0.4166, 0.3072], ["O", 0.7694, 0.4426, 0.4833], ["La", 0.3715, 0.6745, 0.8056], ["O", 0.7603, 0.7555, 0.3871], ["O", 0.8646, 0.2302, 0.6097], ["O", 0.3866, 0.1277, 0.7186], ["O", 0.2551, 0.2918, 0.5866], ["O", 0.8558, 0.0622, 0.523], ["O", 0.3917, 0.539, 0.7406], ["La", 0.8356, 0.613, 0.432], ["Si", 0.6288, 0.7158, 0.5574], ["O", 0.1968, 0.8687, 0.7453], ["O", 0.0605, 0.98, 0.727], ["O", 0.2097, 0.9617, 0.6635], ["O", 0.5595, 0.5567, 0.3606], ["O", 0.969, 0.4789, 0.4074], ["Si", 0.0108, 0.049, 0.6904], ["O", 0.3511, 0.896, 0.8132], ["Si", 0.4452, 0.9784, 0.8569], ["Si", 0.6744, 0.6852, 0.3392], ["O", 0.5117, 0.8903, 0.863], ["O", 0.9639, 0.7247, 0.5755], ["Si", 0.6963, 0.8218, 0.4187], ["O", 0.1517, 0.9042, 0.3008], ["O", 0.6243, 0.0718, 0.5903], ["O", 0.6898, 0.4887, 0.5991], ["O", 0.9627, 0.2549, 0.4027], ["O", 0.8973, 0.5009, 0.7901], ["O", 0.9487, 0.3609, 0.7148], ["Si", 0.2591, 0.5108, 0.4009], ["O", 0.1899, 0.9802, 0.3886], ["Si", 0.1121, 0.8891, 0.7066], ["O", 0.0087, 0.9916, 0.3412], ["O", 0.4494, 0.0954, 0.3999], ["O", 0.3461, 0.3405, 0.5072], ["Si", 0.3122, 0.9862, 0.4137], ["H", 0.4342, 0.7934, 0.234], ["H", 0.1058, 0.9498, 0.21], ["H", 0.1566, 0.2867, 0.2448], ["H", 0.2771, 0.3907, 0.2231], ["H", 0.0544, 0.5638, 0.8674], ["H", 0.9582, 0.812, 0.9179], ["H", 0.391, 0.512, 0.8836], ["H", 0.5819, 0.9181, 0.8838]]}, "definitions": "The barrier for holes is the channel's valence edge less the insulator's, and that for electrons is the insulator's conduction edge less the channel's. By our own rule, the glass's valence edge passes over one filled level for every 20 anions, which in oxides usually puts it 0.2 to 0.7 eV under the highest, and with nitrogen can put it further. Its conduction edge passes over up to as many empty levels that are spread over fewer than ten atoms.", "run_times": ["r²SCAN and HSE06 on the channel in our DFT code, 2 runs (3 to 12 atoms): 17 to 235 s each on 16 vCPUs (AMD EPYC, Intel Xeon).", "melt, quench and vibrations of the glass with PET-MAD, 6 runs (116 atoms): 2,178 to 2,872 s each on 4 vCPUs (AMD EPYC).", "r²SCAN relaxation of the glass in our DFT code, 6 runs (116 atoms): 149 to 492 s each on 16 vCPUs (AMD EPYC).", "levels of the glass in our DFT code, once with HSE06 and twice with dielectric-dependent PBE0, 6 runs (116 atoms): 288 to 485 s each on 16 vCPUs (AMD EPYC, Intel Xeon).", "melt and quench of the film with PET-MAD, 16 runs (157 atoms): 2,256 to 3,420 s each on 4 vCPUs (AMD EPYC).", "relaxation of the sheet on the film with PET-MAD and D3, 16 runs (193 atoms): 603 to 2,028 s each on 4 vCPUs (AMD EPYC).", "r²SCAN+rVV10 relaxation of the stack in our DFT code, 16 runs (193 atoms): 109 to 345 s each on 16 vCPUs (AMD EPYC, Intel Xeon)."]}